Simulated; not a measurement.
{"formula": "Ca2Mg(PO4)2·2H2O", "space_group": "P-1", "property": "point defect", "of": {"defect": "Ca vacancy"}, "method": {"name": "r²SCAN supercell at one k-point, searched from several starting structures in PBEsol, corrected for its size, and set against HSE06's band edges", "program": "VASP 6.6.1, with our DFT code for the band edges and the permittivity, and pydefect 0.10.1 for the correction"}, "notes": ["Charges from +4 to −2 were calculated, in a supercell of 95 atoms whose images lie 10.1 Å apart. There, at one mean-value k-point, away from Γ, VASP relaxed 66 defect structures with PBEsol, and then, with r²SCAN, the best at each charge that the defect held. A relaxation stops, often at its first step in the second functional, once it is predicted to gain under 4 meV more in the first or 8 meV in the second, and that gain is counted. One that runs out of steps may have up to 50 meV left. The size correction (after Kumagai and Oba) uses a static permittivity of 7.0 to 9.0 by axis.", "Only the nearest neighbours are listed, so longer bonds may be left out.", "The remaining notes are on the crystal's structure and ground state.", "The gap in r²SCAN is typically 20 to 30% too narrow, by our tests."], "caution": "Some of these results are doubtful; see the notes after them.", "values": {"stable_charges": null, "transition_levels": null, "formation_energy_with_fermi_level_at_valence_band_top_eV": null, "formation_energy_with_fermi_level_in_mid_gap_eV": null}, "structure": {"cell": {"a": 5.438, "b": 5.718, "c": 6.779, "alpha": 107.44, "beta": 97.22, "gamma": 108.65}, "sites": [["Ca", "2i", 0.3479, 0.6987, 0.2391], ["Mg", "1a", 0, 0, 0], ["H", "2i", 0.0803, 0.1698, 0.6831], ["H", "2i", 0.1457, 0.1231, 0.3974], ["P", "2i", 0.3359, 0.6658, 0.7559], ["O", "2i", 0.0686, 0.9497, 0.2779], ["O", "2i", 0.1063, 0.666, 0.8719], ["O", "2i", 0.2799, 0.3769, 0.6144], ["O", "2i", 0.3655, 0.8425, 0.6244], ["O", "2i", 0.4038, 0.2543, 0.0713]], "relaxed_in": "r²SCAN", "starting_structure": "a measured one from the Crystallography Open Database"}, "ground_state": {"method": "r²SCAN", "program": "our DFT code", "energy_above_hull_meV_per_atom": 0, "magnetic_order": "none"}, "notes_on_the_results": {"notes": ["The band edges are HSE06's, by our DFT code, 7.5 eV apart. Aligned by the mean electrostatic potential, HSE06's valence-band top lies 0.83 eV below r²SCAN's, and its conduction-band bottom 0.30 eV above r²SCAN's, whose gap is 6.35 eV with the supercell's settings. Unless it is said below, a deep level stays put while those edges move, so its depth changes by that edge's shift.", "The defect's levels aren't settled, since at a charge of +2 the whole cell rearranged. Started from the same rearrangement, the perfect supercell gains nothing that matters in PBEsol, so the rearrangement is the defect's own, and reaches too far for this cell.", "The study goes on without counting those runs of the defect, so none of the numbers below is settled. As the Fermi level rises through the gap, the defect's charge goes from +2 to +1, then −1, then −2. (+2/+1) lies 0.07 eV above the valence-band top and 7.41 eV below the conduction-band bottom. (+1/−1) isn't settled: it comes out 0.97 eV above the valence-band top and 6.51 eV below the conduction-band bottom, but would move towards the trapped hole's level by as much as that one is too deep, divided by its change of charge. The crossing (+1/−2) doesn't depend on that, and lies 1.48 eV above the valence-band top. (−1/−2) lies 2.52 eV above the valence-band top and 4.96 eV below the conduction-band bottom: its hole traps itself on a pair of O that were 2.53 Å apart. That comes from the closed shell's own orbital, counted from the band edge, which avoids the self-interaction that spreads such a carrier. This level moves with that edge, so HSE06's shift is no part of its depth.", "At a charge of −2, its 8 nearest O (at first 2.36 to 2.67 Å away) move by up to 0.3 Å outwards and 0.1 Å inwards, and its nearest H (at first 2.73 Å away) moves about 0.35 Å inwards. At a charge of +1, with one unpaired electron and 64% of the atoms' spin on one O, one H atom nearby moves 1.5 Å, and then has 1 O at 1.01 Å, while one other H atom moves 1.5 Å away from the site, and two O have formed a bond of 1.35 Å. At a charge of +2, one H atom nearby moves 1.5 Å, and then has 1 O at 1.01 Å, while one other H atom moves 1.4 Å away from the site, and two O have formed a bond of 1.33 Å. At a charge of −1 the defect has the trapped hole. It is shared by two O, which close from 2.53 to 2.31 Å and hold 60% and 32% of its orbital. Farther out, one H at 1.55 Å moves most, by 0.36 Å outwards.", "Formation energy, not settled: −0.13 eV with the Fermi level in mid-gap (2.82 eV at the valence-band top and −7.61 eV at the conduction-band bottom), under the conditions of growth that favour the defect most, with a chemical potential, counted from the element at 0 K, of −6.98 eV for Ca, in equilibrium with O₂ gas at 1000 K and 1 bar, solid Mg₂P₂O₇·2H₂O from the Materials Project, solid CaHPO₄ from the Materials Project and solid MgHPO₄·3H₂O from the Materials Project. Under the conditions that favour it least, it costs 1.28 eV more. Where the energy is below zero, the defect would form until it had moved the Fermi level.", "At a charge of −1 the defect can capture an electron from the conduction-band bottom, which frees 4.96 eV. Its luminescence isn't settled, since its levels aren't, so these numbers are only for information. The atoms then move, by 2.3 amu^½ Å in mass-weighted distance, and give 1.51 eV to phonons, so the emission peaks at 3.45 eV. Of that relaxation, 0.40 eV is the correction for the cell's size, mostly for the ions' polarisation beyond it. The motion and its forces are only those within the cell. By the forces that set off that motion, the phonons' mean energy is 116 meV, and so the Huang–Rhys factor is 13. That makes the band 0.99 eV wide at half its height in the cold, and 1.00 eV at 300 K. The two states' parabolas cross 2.0 eV up, which is the classical barrier to capture without light. Any error in HSE06's gap passes into these energies.", "At a charge of +2 and 0 at least one starting structure didn't settle, or rearranged the whole cell, and is left out. At a charge of 0 or above, the vacancy's holes can bond the anions around it in many ways. So further starting structures brought those anions together, or moved one towards the empty site. The most promising new structures, if any, were also relaxed in r²SCAN, and count where it finds them clearly lower. A still lower one isn't ruled out. That near the valence-band top, and at so high a charge, (+2/+1) may not lie in the gap at all, given the error of the correction for the cell's size.", "These further numbers aren't settled. Another state at a charge of +2 isn't counted, since the whole cell rearranged. If it is counted, then by r²SCAN's own states, at +4, +3, +2, +1, 0, −1 and −2, without the trapped one, (+2/+1) lies 0.70 eV above the valence-band top."], "on_the_method": {"known_error": "This sort of defect wasn't checked systematically, but donors' levels deeper than 0.1 eV were 0.4 eV from measured ones on average, and anion vacancies' 0.6 eV; formation energies were 0.5 eV off for Schottky and Frenkel pairs, nearly all in halides, and a like calculation of neutral oxygen vacancies was 0.8 eV off."}}, "run_times": {"this_property": ["Our DFT code, r²SCAN single point (19 atoms, 60 k-points): 15 s on 4 vCPUs (Intel Xeon).", "Our DFT code, HSE06 single point with band energies (19 atoms, 36 k-points, bands at 1 k-point): 45 s on 16 vCPUs (Intel Xeon).", "Our DFT code, r²SCAN single point with band energies (19 atoms, 120 k-points, bands at 4 k-points): 6 s on 16 vCPUs (Intel Xeon).", "Our DFT code, r²SCAN DFPT Γ-point phonons, permittivity and Born charges with their ground state (19 atoms, 60 k-points, further k-points of its own for the field's response): 32 s on 16 vCPUs (AMD EPYC).", "pydefect, finite-size charge corrections, 61 runs: 2 to 8 s each on 4 vCPUs, summing to 3.0 min.", "Its runs, timed or not, include those on the perfect crystal, and any on an element, but not those behind its hull of competing phases."]}}